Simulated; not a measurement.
{"formula": "CdZnSe2", "space_group": "I-42d", "property": "point defect", "of": {"defect": "F on Se's site"}, "method": {"name": "r²SCAN+rVV10 supercell at one k-point, searched from several starting structures in PBEsol, corrected for its size, and set against HSE06's band edges", "program": "VASP 6.6.1, with our DFT code for the band edges and the permittivity, and pydefect 0.10.1 for the correction", "known_error": "Twenty donors' levels were 0.15 eV from measured ones on average, but the seven deeper than 0.1 eV were 0.4 off and the worst 1.4; formation energies were 0.5 eV off for Schottky and Frenkel pairs, nearly all in halides, and a like calculation of neutral oxygen vacancies was 0.8 eV off."}, "notes": ["Charges from +1 to −1 were calculated, in a supercell of 48 atoms whose images lie 11.0 Å apart. There, at one mean-value k-point, away from Γ, VASP relaxed 13 defect structures with PBEsol, and then, with r²SCAN+rVV10, the best at each charge that the defect held. A relaxation stops, often at its first step in the second functional, once it is predicted to gain under 4 meV more in the first or 8 meV in the second, and that gain is counted. One that runs out of steps may have up to 50 meV left. The size correction (after Kumagai and Oba) uses a static permittivity of 9.7.", "Only the nearest neighbours are listed, so longer bonds may be left out.", "The remaining notes are on the crystal's structure and ground state.", "The gap in r²SCAN+rVV10 is typically 20 to 30% too narrow, by our tests."], "values": {"host_band_gap_eV": 1.9, "stable_charges": [1, -1], "transition_levels": [{"charges": "+1/-1", "above_valence_band_eV": 1.58, "below_conduction_band_eV": 0.32}], "formation_energy_with_fermi_level_at_valence_band_top_eV": {"+1": -0.07, "0": 1.74, "-1": 3.1}, "formation_energy_with_fermi_level_in_mid_gap_eV": 0.88, "growth_for_these_energies": {"favours_the_defect": "most", "chemical_potentials_from_elements_at_0_K_eV": {"F": -3.83, "Se": -1.45}, "in_equilibrium_with": ["elemental Cd", "solid CdSe from the Materials Project", "solid ZnSe from the Materials Project", "solid ZnF₂ from the Materials Project"]}, "capture_of_a_carrier": {"charge_before": -1, "captures": "hole", "zero_phonon_line_eV": 1.35, "relaxation_energy_eV": 0.5, "mean_phonon_energy_meV": 18, "huang_rhys_factor": 28.2, "classical_barrier_to_nonradiative_capture_eV": 0.36, "emission_peak_if_radiative_eV": 0.85, "emission_width_at_300_K_eV": 0.39}}, "structure": {"cell": {"a": 5.895, "c": 11.604}, "sites": [["Cd", "4a", 0, 0, 0], ["Zn", "4b", 0, 0, 0.5], ["Se", "8d", 0.278, 0.25, 0.125]], "relaxed_in": "r²SCAN+rVV10", "starting_structure": "a calculated one from the Alexandria database"}, "ground_state": {"method": "r²SCAN+rVV10", "program": "our DFT code", "energy_above_hull_meV_per_atom": 4, "magnetic_order": "none"}, "notes_on_the_results": {"notes": ["Aligned by the mean electrostatic potential, HSE06's valence-band top lies 0.30 eV below r²SCAN+rVV10's, and its conduction-band bottom 0.25 eV above r²SCAN+rVV10's, whose gap is 1.35 eV with the supercell's settings. Unless it is said below, a deep level stays put while those edges move, so its depth changes by that edge's shift.", "The level (+1/−1) takes more than one electron at once (negative U), and there the charge 0 lies 0.23 eV higher.", "At a charge of +1, it has 1 Zn at 2.09 Å and 2 Cd at 2.40 Å, where Se had 2 Zn at 2.45 Å and 2 Cd at 2.64 Å (of which 1 Zn is now 3.68 Å away), and lies 0.6 Å off the site. At a charge of −1, it has 2 Zn at 2.01 Å, where Se had 2 Zn at 2.45 Å and 2 Cd at 2.64 Å (of which 2 Cd are now 2.97 Å away), and lies 1.2 Å off the site, and 2 Cd atoms have moved 0.7 Å towards the defect's site.", "These energies put the crystal 4 meV per atom above its competing phases of other formulas, which is within the functional's error, so it is taken as level with them, which narrows the chemical potentials' range or fixes them.", "At a charge of −1 the defect can capture a hole from the valence-band top, which frees 1.35 eV. The atoms then move, by 5.4 amu^½ Å in mass-weighted distance, and give 0.50 eV to phonons, so the emission peaks at 0.85 eV. Of that relaxation, 0.08 eV is the correction for the cell's size, mostly for the ions' polarisation beyond it. The motion and its forces are only those within the cell. By the forces that set off that motion, the phonons' mean energy is 18 meV, and so the Huang–Rhys factor is 28. That makes the band 0.22 eV wide at half its height in the cold, and 0.39 eV at 300 K. The two states' parabolas cross 0.36 eV up, which is the classical barrier to capture without light. Any error in HSE06's gap passes into these energies. This capture is at the level (0/−1), 1.35 eV above the valence-band top and 0.55 eV below the conduction-band bottom. That isn't among the levels above, since the state at a charge of 0 misses being stable by 0.23 eV where it comes nearest. In that state, with one unpaired electron and 48% of the atoms' spin on two Cd and one Se, it has 2 Zn at 2.09 Å and 2 Cd at 2.75 Å, where Se had 2 Zn at 2.45 Å and 2 Cd at 2.64 Å, and lies 0.6 Å off the site. Stiff modes rule the phonons' mean energy, so the Huang–Rhys factor is a lower bound. In our tests in GaN, this method's emission peaks were 0.15 to 0.9 eV too low.", "F₂ is taken as no richer than at 1000 K and 1 bar, and all else is at 0 K. With the Fermi level less than 0.07 eV above the valence-band top its energy is below zero, so it would form until it had pushed the Fermi level back."]}, "run_times": {"this_property": ["Our DFT code, r²SCAN single point, 2 runs (8 atoms): 6 s (75 k-points) and 8 s (200 k-points) on 4 vCPUs (AMD EPYC).", "Our DFT code, r²SCAN single point with band energies, 3 runs (8 atoms): from 6 s (75 k-points, bands at 3 k-points) to 10 s (5×5×5 k-mesh, bands at 4 k-points) on 4 vCPUs (AMD EPYC), summing to 26 s.", "Our DFT code, HSE06 single point (8 atoms, 75 k-points): 26 s on 16 vCPUs (AMD EPYC).", "Our DFT code, r²SCAN DFPT Γ-point phonons, permittivity and Born charges with their ground state (8 atoms, 147 k-points, further k-points of its own for the field's response): 54 s on 16 vCPUs (AMD EPYC).", "pydefect, finite-size charge corrections, 12 runs: 2 to 3 s each on 4 vCPUs (AMD EPYC), summing to 25 s.", "Its runs, timed or not, include those on the perfect crystal, and any on an element, but not those behind its hull of competing phases."]}}